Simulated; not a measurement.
{"formula": "Ba2Pd2SbAs", "space_group": "P-6m2", "property": "electric field gradients and quadrupole couplings", "method": {"name": "r²SCAN+rVV10", "program": "dft", "known_error": "In our tests on 74 crystals, 83 quadrupole couplings of various elements lay typically 10% from the measured ones, and within 25% four times in five, though small ones can be far off."}, "notes": ["The gradients are for atoms at rest. Vzz is the tensor's principal value of largest size. A coupling is the size of eQVzz/h, for the isotope's tabulated quadrupole moment Q (Stone, IAEA, INDC(NDS)-0833, 2021). A site's number counts its element's sites in the structure's order.", "Spin–orbit coupling is left out, which can move the gradients at and beside Sb. In our tests it moved some heavy elements' by next to nothing, and Bi's in Bi₂Se₃ by over half."], "caution": "Some of these results are doubtful; see the notes after them.", "values": {"sites": {"Ba": {"Vzz_1e21_V_per_m2": -5.98, "asymmetry": 0.0, "isotope": "137Ba", "quadrupole_coupling_size_MHz": 34.1, "highest_NQR_line_MHz": 17.1}, "Pd1": {"Vzz_1e21_V_per_m2": null}, "Pd2": {"Vzz_1e21_V_per_m2": null}, "Sb": {"Vzz_1e21_V_per_m2": -14.9, "asymmetry": 0.0, "isotope": "121Sb", "quadrupole_coupling_size_MHz": 196, "highest_NQR_line_MHz": 58.8}, "As": {"Vzz_1e21_V_per_m2": -15.9, "asymmetry": 0.0, "Vzz_axis": "along c", "isotope": "75As", "quadrupole_coupling_size_MHz": 120, "highest_NQR_line_MHz": 59.8}}}, "structure": {"cell": {"a": 4.47, "c": 9.648}, "sites": [["Ba", "2g", 0, 0, 0.233], ["Pd", "1c", "1/3", "2/3", 0], ["Pd", "1f", "2/3", "1/3", 0.5], ["Sb", "1d", "1/3", "2/3", 0.5], ["As", "1e", "2/3", "1/3", 0]], "relaxed_in": "r²SCAN+rVV10", "starting_structure": "a calculated one from the Open Quantum Materials Database"}, "ground_state": {"method": "r²SCAN+rVV10", "program": "dft", "energy_above_hull_meV_per_atom": 14, "magnetic_order": "none"}, "notes_on_the_results": {"notes": ["In 10²¹ V/m², Vzz comes out as +6.75 (asymmetry 0.00) at Pd1 and +3.06 (asymmetry 0.00) at Pd2. That isn't given as a value, since it's what is left of large parts that cancel, on which our codes have disagreed.", "By Löwdin's projections, As's p orbital along the axis of Vzz holds 1.43 electrons, and the two across it 1.19 each on average. These counts move charge from anions to cations, so they compare only between sites with like neighbours, and to about 0.03 electron. In our tests such counts followed large changes of a gradient, but not always those of about 10%.", "At Ba and Sb, a coarser mesh of k-points may change the gradient by up to a quarter, or by 0.04 × 10²¹ V/m² where it is small."]}, "run_times": {"this_property": ["r²SCAN+rVV10 single point with electric field gradients (6 atoms, 2,916 k-points): 17 s on 16 vCPUs (AMD EPYC).", "r²SCAN+rVV10 single point with electric field gradients (6 atoms, 1,372 k-points): 34 s on 4 vCPUs (AMD EPYC).", "r²SCAN+rVV10 single point (6 atoms, 605 k-points): 27 s on 4 vCPUs (AMD EPYC).", "Together these used 8.6 vCPU-minutes."]}}